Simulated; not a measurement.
{"formula": "La2NiMnO6", "space_group": "Fm-3m", "property": "electric field gradients and quadrupole couplings", "method": {"name": "r²SCAN+U (U = 2.4 eV on Ni and 1.7 eV on Mn)", "program": "dft", "known_error": "In our tests on 74 crystals, none a known magnet or with a U, 83 quadrupole couplings lay typically 10% from the measured ones, but small ones can be far off, and in four salts with nearly degenerate d orbitals Fe's Mössbauer splittings were mostly 1.6 to 3 times too large."}, "notes": ["The gradients are for atoms at rest. Vzz is the tensor's principal value of largest size. A coupling is the size of eQVzz/h, for the isotope's tabulated quadrupole moment Q (Stone, IAEA, INDC(NDS)-0833, 2021).", "The gradients are those of the magnetic state, whose order, uneven filling of the orbitals or slight distortion can give a site a gradient or an asymmetry that the structure's symmetry forbids. Where it makes a site's atoms differ, the largest is given. An NQR line leaves out the hyperfine field of that order, which would split it.", "The remaining notes are on the crystal's structure and ground state.", "In our tests on oxides, the gap in r²SCAN with a U missed measured ones by 0.5 eV on average, and was about as often too wide as too narrow.", "r²SCAN+U can choose the wrong magnetic order, or give one to a crystal that really has none."], "caution": "The crystal's structure or ground state is in some doubt; see the notes after the results.", "structure": {"cell": {"a": 7.716}, "sites": [["La", "8c", 0.25, 0.25, 0.25], ["Ni", "4a", 0, 0, 0], ["Mn", "4b", 0.5, 0.5, 0.5], ["O", "24e", 0.2564, 0, 0]], "relaxed_in": "r²SCAN+U (U = 2.4 eV on Ni and 1.7 eV on Mn)", "starting_structure": "a calculated one from the Open Quantum Materials Database"}, "values": {"sites": {"La": {"Vzz_1e21_V_per_m2": 0.0}, "Ni": {"Vzz_1e21_V_per_m2": 0.0}, "Mn": {"Vzz_1e21_V_per_m2": 0.0}, "O": {"Vzz_1e21_V_per_m2": 6.4, "asymmetry": 0.0, "Vzz_axis": "along ⟨100⟩ (along its bonds to Mn and Ni)", "isotope": "17O", "quadrupole_coupling_size_MHz": 3.96, "highest_NQR_line_MHz": 1.19}}}, "ground_state": {"method": "r²SCAN+U", "program": "dft", "energy_above_hull_meV_per_atom": 34, "magnetic_order": "ferromagnetic"}, "notes_on_the_results": {"notes": ["Among the atoms of O, Vzz lies along 3 different directions.", "By Löwdin's projections, O's p orbital along the axis of Vzz holds 1.59 electrons, and the two across it 1.72 each on average. These counts move charge from anions to cations, so they compare only between sites with like neighbours, and to about 0.03 electron. In our tests an imbalance of under 0.2 electron followed the gradient poorly.", "The remaining notes are on the crystal's structure and ground state.", "The crystal lies 34 meV per atom above another structure of this formula, one from the Materials Project in space group P2_1/c."]}, "run_times": {"this_property": ["r²SCAN+U single point with electric field gradients (10 atoms, 8×8×8 k-mesh, spin-polarised): 32 s on 4 vCPUs (Intel Xeon).", "r²SCAN+U single point (10 atoms, 8×8×8 k-mesh, spin-polarised): 24 s on 4 vCPUs (Intel Xeon).", "Together these used 3.7 vCPU-minutes."]}}